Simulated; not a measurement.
{"formula": "WMoS4", "space_group": "P-6m2", "property": "large polarons", "method": {"name": "r²SCAN+rVV10, by Fröhlich's model and Feynman's solution of it, from the band masses, the Born charges and the vibrations at Γ, with the response to a field in r²SCAN", "program": "our DFT code", "known_error": "In our tests on six simple semiconductors and halides, the electrons' coupling lay within 20% of the value that follows from measurements in five (listed by Devreese, arXiv:cond-mat/0004497) and was half of it in CuCl (whose measured phonon we took from memory), and holes, edges of d or f bands and compounds of Pb, Bi or Po weren't tested."}, "notes": ["Spin–orbit coupling is left out. Where the edge is made of the p, d or f levels of W, it can change a mass severalfold, and the other values change with the mass.", "Masses are in electron masses, at the polar phonons' energy from each band edge, and α is the Fröhlich coupling. The model leaves out short-range forces, which can trap a carrier whatever its α.", "Here k is in the reciprocal vectors of the cell that is given."], "caution": "Some of these results are doubtful; see the notes after them.", "values": {"electron_frohlich_coupling": null, "electron_polaron_binding_meV": null, "electron_polaron_mass_m_e": null, "hole_frohlich_coupling": 0.007, "hole_polaron_binding_meV": 0.31, "hole_polaron_mass_m_e": 0.71, "mean_longitudinal_polar_phonon_meV": 47}, "structure": {"cell": {"a": 3.171, "c": 12.464}, "sites": [["W", "1a", 0, 0, 0], ["Mo", "1d", "1/3", "2/3", 0.5], ["S", "2g", 0, 0, 0.3751], ["S", "2h", "1/3", "2/3", 0.1253]], "relaxed_in": "r²SCAN+rVV10", "starting_structure": "a calculated one from the Alexandria database"}, "ground_state": {"method": "r²SCAN+rVV10", "program": "our DFT code", "energy_above_hull_meV_per_atom": 0, "magnetic_order": "none"}, "repeats": [{"of": "large polarons", "report": ["Where the record gives no value, any figure that this repeat has for it isn't a value either.", "Large polarons: repeated with the Born charges, from Berry phases, and the vibrations in VASP with r²SCAN+rVV10, and the bands from VASP, at its own edges. The second code's response to finite fields didn't converge. So the electronic permittivity is our DFT code's again, and is unchecked.", "ε∞ is 11.21 and ε₀ is 11.3, and 1/ε∞ − 1/ε₀, as a mean over directions, is 0.000415. The longitudinal polar modes that screen most lie between 44 and 59 meV.", "Electrons, at K: the conductivity mass is 0.72, and α uses ⟨√m⟩² = 0.98. With a mean phonon of 47 meV, α is 0.01 and the length √(ħ/2mω) is 9.1 Å. The polaron is bound by 0.36 meV, and its mass is 0.72. With the band's anisotropy, the coupling is taken to add to the mass as α = 0.01 would in a round band. By direction and band, the masses run from about 0.46 to 17 or more, so one mass stands for them only roughly. None of these numbers for the electrons counts as a value, since in r²SCAN+rVV10 they would be shared with another valley at a point near k = (0.18, 0.18, 0), within 0.05 eV of this one, which the model leaves out.", "Holes, at Γ: the conductivity mass is 0.71, and α uses ⟨√m⟩² = 0.72. With a mean phonon of 47 meV, α is 0.01 and the length √(ħ/2mω) is 10.6 Å. The polaron is bound by 0.29 meV, and its mass is 0.72.", "The repeat says: “ε∞ is 11.21 and ε₀ is 11.3, and 1/ε∞ − 1/ε₀, as a mean over directions, is 0.000415. None of these numbers for the electrons counts as a value, since in r²SCAN+rVV10 they would be shared with another valley at a point near k = (0.18, 0.18, 0), within 0.05 eV of this one, which the model leaves out.”"]}], "notes_on_the_results": {"notes": ["ε∞ is 11.21 and ε₀ is 11.3, and 1/ε∞ − 1/ε₀, as a mean over directions, is 0.000451. The longitudinal polar modes that screen most lie between 44 and 59 meV.", "Electrons, at K: the conductivity mass is 0.72, and α uses ⟨√m⟩² = 0.97. Summed over the polar modes, α is 0.01, and with a mean phonon of 47 meV the length √(ħ/2mω) is 9.1 Å. The polaron is bound by 0.39 meV, and its mass is 0.72. With the band's anisotropy, the coupling is taken to add to the polaron's mass as α = 0.01 would in a round band. By direction and band, the masses run from about 0.46 to 17 or more, so one mass stands for them only roughly. None of these numbers for the electrons counts as a value, since in r²SCAN+rVV10 another valley at a point near k = (0.18, 0.18, 0), or a flat stretch of the band, lies within 0.05 eV of their edge, and the model leaves that out.", "Holes, at Γ: the conductivity mass is 0.71, and α uses ⟨√m⟩² = 0.72. Summed over the polar modes, α is 0.01, and with a mean phonon of 47 meV the length √(ħ/2mω) is 10.6 Å. The polaron is bound by 0.31 meV, and its mass is 0.71.", "With so narrow a calculated gap, ε∞ and a light band's mass can be far off, and the polarons' values with them.", "The remaining notes are on the crystal's structure and ground state.", "The crystal's relaxation began in space group P3m1 with 6 atoms in the primitive cell, and ended within 0.03 Å of the higher symmetry of space group P-6m2.", "At its size, the gap in r²SCAN+rVV10 is typically 20 to 40% too narrow, by our tests, and can be under half the real one."]}, "run_times": {"this_property": ["Our DFT code, r²SCAN+rVV10 finite-difference Γ-point phonons with their ground state (6 atoms, 225 k-points): 67 s on 16 vCPUs (AMD EPYC).", "Our DFT code, r²SCAN DFPT permittivity and Born charges with their ground state (6 atoms, 225 k-points, 4,704-point non-uniform k-mesh for the field's response in a reduced basis): 8.3 min on 16 vCPUs (AMD EPYC).", "Our DFT code, r²SCAN+rVV10 single point with band energies, 5 runs (6 atoms, 225 k-points): from 6 s (bands at 11 k-points) to 11 s (bands at 70 k-points) on 4 vCPUs (AMD EPYC), summing to 41 s.", "Together these used 2.6 vCPU-hours."]}}